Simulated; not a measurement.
{"formula": "MgTi2Ir2CuAl2", "space_group": "P-4m2", "property": "electric field gradients and quadrupole couplings", "method": {"name": "r²SCAN", "program": "dft", "known_error": "These runs use's own PAW data, which differ from the ground state's."}, "notes": ["The gradients are for atoms at rest. Vzz is the tensor's principal value of largest size. A coupling is the size of eQVzz/h, for the isotope's tabulated quadrupole moment Q (Stone, IAEA, INDC(NDS)-0833, 2021). A site's number counts its element's sites in the structure's order.", "Spin–orbit coupling is left out, which can move the gradients at and beside Ir. In our tests it moved some heavy elements' by next to nothing, and Bi's in Bi₂Se₃ by over half."], "caution": "Some of these results are doubtful; see the notes after them.", "structure": {"cell": {"a": 4.337, "c": 6.159}, "sites": [["Mg", "1a", 0, 0, 0], ["Ti", "2g", 0, 0.5, 0.257], ["Ir", "1b", 0.5, 0.5, 0], ["Ir", "1d", 0, 0, 0.5], ["Cu", "1c", 0.5, 0.5, 0.5], ["Al", "2g", 0, 0.5, 0.7398]], "relaxed_in": "r²SCAN", "starting_structure": "a calculated one from the Open Quantum Materials Database"}, "values": {"sites": {"Mg": {"Vzz_1e21_V_per_m2": 0.09, "asymmetry": 0.0, "isotope": "25Mg", "quadrupole_coupling_size_MHz": 0.451, "highest_NQR_line_MHz": 0.135}, "Ti": {"Vzz_1e21_V_per_m2": -0.78, "asymmetry": 0.76, "isotope": "49Ti", "quadrupole_coupling_size_MHz": 4.64, "highest_NQR_line_MHz": 0.934}, "Ir1": {"Vzz_1e21_V_per_m2": 19.0, "asymmetry": 0.0, "Vzz_axis": "along c", "isotope": "191Ir", "quadrupole_coupling_size_MHz": 376, "highest_NQR_line_MHz": 188}, "Ir2": {"Vzz_1e21_V_per_m2": -16.1, "asymmetry": 0.0, "Vzz_axis": "along c", "isotope": "191Ir", "quadrupole_coupling_size_MHz": 318, "highest_NQR_line_MHz": 159}, "Cu": {"Vzz_1e21_V_per_m2": 0.85, "asymmetry": 0.0, "isotope": "63Cu", "quadrupole_coupling_size_MHz": 4.52, "highest_NQR_line_MHz": 2.26}, "Al": {"Vzz_1e21_V_per_m2": -0.25, "asymmetry": 0.46, "isotope": "27Al", "quadrupole_coupling_size_MHz": 0.869, "highest_NQR_line_MHz": 0.251}}}, "ground_state": {"method": "r²SCAN", "program": "dft", "energy_above_hull_meV_per_atom": 43, "magnetic_order": "none"}, "notes_on_the_results": {"notes": ["By Löwdin's projections in the DFT code, Ir1's d orbitals hold 8.12 electrons, and dxy + dx²−y² − (dxz + dyz)/2 − dz² is +0.01, with z along the axis of Vzz; Ir2's d orbitals hold 8.12 electrons, and dxy + dx²−y² − (dxz + dyz)/2 − dz² is 0.00, with z along the axis of Vzz. These counts move charge from anions to cations, so they compare only between sites with like neighbours, and to about 0.03 electron. A positive imbalance makes Vzz more positive, but uneven p orbitals, which aren't counted, often outweigh it.", "The gradient at Ir1 and Ir2 is less sure than the known error says.", "At Mg, Ti, Cu and Al, a coarser mesh of k-points may change the gradient by up to a quarter, or by 0.04 × 10²¹ V/m² where it is small."]}, "run_times": {"this_property": ["r²SCAN single point with electric field gradients (8 atoms, 3,388 k-points): 46 s on 4 vCPUs (Intel Xeon).", "r²SCAN single point with electric field gradients on a coarser k-mesh as a check (8 atoms, 1,694 k-points): 33 s on 4 vCPUs (Intel Xeon).", "r²SCAN single point (8 atoms, 768 k-points): 36 s on 4 vCPUs (AMD EPYC).", "Together these used 7.7 vCPU-minutes."]}}